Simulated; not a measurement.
{"formula": "AmCu2", "space_group": "P6/mmm", "property": "electric field gradients and quadrupole couplings", "method": {"name": "r²SCAN", "program": "dft", "known_error": "In our tests on 74 crystals, none a known magnet or with a U, 83 quadrupole couplings lay typically 10% from the measured ones, but small ones can be far off, and in four salts with nearly degenerate d orbitals Fe's Mössbauer splittings were mostly 1.6 to 3 times too large."}, "notes": ["The gradients are for atoms at rest. Vzz is the tensor's principal value of largest size. A coupling is the size of eQVzz/h, for the isotope's tabulated quadrupole moment Q (Stone, IAEA, INDC(NDS)-0833, 2021).", "Spin–orbit coupling is left out, which can move the gradients at and beside Am. In our tests it moved some heavy elements' by next to nothing, and Bi's in Bi₂Se₃ by over half.", "The gradients are those of the magnetic state, whose order, uneven filling of the orbitals or slight distortion can give a site a gradient or an asymmetry that the structure's symmetry forbids. Where it makes a site's atoms differ, the largest is given. An NQR line leaves out the hyperfine field of that order, which would split it.", "The remaining notes are on the crystal's structure and ground state.", "Nearly all the compounds of Am from which the hull is built are copies of like elements' compounds, so a missing competing phase is likelier than usual.", "A partly filled 5f shell has several states in r²SCAN, and a calculation can end in one that is up to 0.1 eV per atom above the lowest, with another gap and another ranking of the magnetic orders. In our tests, r²SCAN's volumes for metals with moments on americium ran from 4 to 15% too large. In our tests against measurement, r²SCAN bound trivalent americium too weakly, by about 0.8 eV for each Am atom, and tetravalent by 0.4. So it can make americium divalent where it really isn't.", "The ground state's moments on americium are the spins alone, without the orbital moments that spin–orbit coupling brings. In trivalent americium, the usual kind, the orbital moment cancels the spin, so americium may really have no moment.", "DFT can miss strong correlation in the 5f bands of americium, so the real states at the Fermi level may be quite different.", "r²SCAN can give a metal moments that are too large, or that the real one lacks, and can choose the wrong order."], "caution": "The crystal's structure or ground state is in some doubt; see the notes after the results.", "values": {"sites": {"Am": {"Vzz_1e21_V_per_m2": null}, "Cu": {"Vzz_1e21_V_per_m2": 4.35, "asymmetry": 0.07, "Vzz_axis": "along c", "isotope": "63Cu", "quadrupole_coupling_size_MHz": 23.2, "highest_NQR_line_MHz": 11.6}}}, "structure": {"cell": {"a": 4.209, "c": 3.771}, "sites": [["Am", "1a", 0, 0, 0], ["Cu", "2d", "1/3", "2/3", 0.5]], "relaxed_in": "r²SCAN", "starting_structure": "a guess, made by putting other elements into another crystal's structure, with its cell estimated from like compounds, by learned potentials and a fit to DFT's volumes"}, "ground_state": {"method": "r²SCAN", "program": "dft", "energy_above_hull_meV_per_atom": 27, "magnetic_order": "antiferromagnetic"}, "notes_on_the_results": {"notes": ["In 10²¹ V/m², Vzz comes out as +2.9 (asymmetry 0.35) at Am. That isn't given as a value, since the f shell may be partly filled, and this calculation can't be relied on for which of its orbitals are filled.", "By Löwdin's projections, Cu's d orbitals hold 9.73 electrons, and dxy + dx²−y² − (dxz + dyz)/2 − dz² is −0.01, with z along the axis of Vzz. These counts move charge from anions to cations, so they compare only between sites with like neighbours, and to about 0.03 electron. A positive imbalance makes Vzz more positive, but uneven p orbitals, which aren't counted, often outweigh it.", "The remaining notes are on the crystal's structure and ground state.", "The crystal lies 27 meV per atom above another structure of this formula, one built by analogy with a form of YbCu₂, in space group P6_3/mmc.", "Spin–orbit coupling takes the ground state's density of states at the Fermi level from 0.60 to 0.93 per eV per atom. So large a change may come from a sharp peak, and is then unreliable."]}, "run_times": {"this_property": ["r²SCAN single point with electric field gradients, 2 runs (12 atoms, spin-polarised): 1.7 min (392 k-points) and 2.6 min (810 k-points) on 16 vCPUs (Intel Xeon).", "r²SCAN single point (12 atoms, 1,536 k-points, spin-polarised): 8.8 min on 16 vCPUs (Intel Xeon).", "Together these used 3.5 vCPU-hours."]}}